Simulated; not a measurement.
{"formula": "RbTlPtF6", "space_group": "P312", "property": "relaxed structure and formation energy", "method": {"name": "r²SCAN", "program": "dft", "known_error": "On oxides and halides in our tests, it missed measured formation enthalpies by 0.07 eV per atom and volumes by 1% on average. Its competing phases and elements may have used any of our builds. Put on one zero, their energies agreed within 0.13 meV per atom in nine of ten, but about one magnetic run in fifty ended in another state."}, "notes": ["A learned potential took the relaxation's first steps, and DFT finished it. No distortion of lower symmetry was looked for, except any that an order of spins or orbitals brings, so the crystal may be unstable against one.", "The values with spin–orbit coupling rest on a further run, with no atom moved. All the others leave it out.", "The hull is built from a list of measured and predicted phases of these elements, in the same method. Most of those were relaxed by a learned potential and then loosely by DFT, which in a few left the potential's cell as it was.", "In our tests the cohesive energies of 22 transition metals missed by 0.4 eV per atom on average, and a compound carries its elements' errors in proportion.", "Without spin–orbit coupling, which lowers free atoms of Tl, Pb, Bi and Po, the cohesive energy is too high.", "The formation energy is relative to bcc Rb, hcp Tl, fcc Pt and F₂ molecules.", "Our list of phases has no other structure of this formula, so none was compared.", "In our tests on compounds of Rh, Ir, Pd, Pt or Au with oxygen or a halogen, the gap in r²SCAN was typically 30 to 50% narrower than HSE06's, which may itself be too wide.", "With spin–orbit coupling a gap in r²SCAN is usually too narrow, so it needn't be nearer the real one than the gap without."], "structure": {"cell": {"a": 6.442, "c": 5.208}, "sites": [["Rb", "1a", 0, 0, 0], ["Tl", "1d", "1/3", "2/3", 0.5], ["Pt", "1f", "2/3", "1/3", 0.5], ["F", "6l", 0.4154, 0.0865, 0.7125]], "relaxed_in": "r²SCAN", "before_relaxation": {"source": "a calculated one from the Alexandria database", "space_group": "P312", "cell": {"a": 6.53, "c": 5.294}, "sites": [["Rb", "1a", 0, 0, 0], ["Tl", "1d", "1/3", "2/3", 0.5], ["Pt", "1f", "2/3", "1/3", 0.5], ["F", "6l", 0.4145, 0.0851, 0.7115]]}}, "values": {"formation_energy_eV_per_atom": -2.053, "energy_above_hull_meV_per_atom": 71, "cohesive_energy_eV_per_atom": 3.59, "band_gap_eV": 2.82, "gap_is_direct": false, "least_direct_gap_eV": 2.87, "density_g_per_cm3": 5.31, "volume_Å3_per_atom": 20.8, "magnetic_order": "none", "formation_energy_with_spin_orbit_eV_per_atom": -2.048, "band_gap_with_spin_orbit_eV": 2.65, "least_direct_gap_with_spin_orbit_eV": 2.71, "dimensions_of_bonding": 3, "is_polar": false, "nearest_neighbours_Å": {"Pt–F": 1.95, "Tl–F": 2.72, "Rb–F": 2.87}, "neighbours": {"Rb": "6 F at 2.87 Å", "Tl": "6 F at 2.72 Å", "Pt": "6 F at 1.95 Å [PtF₆ octahedron]", "F": "1 Pt at 1.95 Å, 1 Tl at 2.72 Å and 1 Rb at 2.87 Å"}, "shortest_distances_of_other_pairs_Å": {"Tl–Pt": 3.72}, "lowest_mixture_of_other_formulas": [{"formula": "Rb2PtF6", "space_group": "P-3m1", "share_of_atoms": 0.5, "formation_energy_eV_per_atom": -2.391, "structure_is_from": "the Materials Project"}, {"formula": "Tl2PtF6", "space_group": "P-3m1", "share_of_atoms": 0.5, "formation_energy_eV_per_atom": -1.858, "structure_is_from": "OQMD"}], "energy_above_that_mixture_meV_per_atom": 71}, "notes_on_the_results": {"notes": ["Through its 6 F, Tl shares edges with 3 Pt. Through its 6 F, Pt shares edges with 3 Tl. That count leaves out Rb.", "No moments survive from a start with parallel spins.", "The band gap is indirect, from a point near k = (0.33, 0.33, 0.03) to L. The least direct gap lies at L. Here k is in the reciprocal axes of the conventional cell."]}, "run_times": {"relaxation_and_ground_state": ["The learned potential PET-MAD, first guess at the structure, which DFT may not use (9 atoms): 12 s on 4 vCPUs (AMD EPYC).", "r²SCAN single point, 2 runs (9 atoms): 3 s (36 k-points) and 11 s (80 k-points, spin-polarised) on 4 vCPUs.", "r²SCAN relaxation (9 atoms, 80 k-points, 7 steps): 8 s on 4 vCPUs (AMD EPYC).", "r²SCAN relaxation (9 atoms, 252 k-points, 2 steps): 9 s on 16 vCPUs (Intel Xeon).", "r²SCAN single point with band energies, 3 runs (9 atoms, 80 k-points): from 7 s (bands at 57 k-points) to 9 s (bands at 12 k-points) on 4 vCPUs, summing to 23 s.", "r²SCAN+SOC single point with band energies (9 atoms, 36 k-points, bands at 10 k-points): 8 s on 4 vCPUs (AMD EPYC).", "r²SCAN+SOC single point with band energies (9 atoms, 36 k-points, with a search for the band edges over many further k-points): 11 s on 16 vCPUs (Intel Xeon).", "Together these used 9.7 vCPU-minutes."]}}